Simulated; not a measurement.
{"formula": "Ho2Pd2In", "space_group": "P4/mbm", "property": "electric field gradients and quadrupole couplings", "method": {"name": "r²SCAN", "program": "our DFT code", "known_error": "In our tests on 74 crystals, 83 quadrupole couplings of various elements lay typically 10% from the measured ones, and within 25% four times in five, though small ones can be far off."}, "notes": ["The gradients are for atoms at rest. Vzz is the tensor's principal value of largest size. A coupling is the size of eQVzz/h, for the isotope's tabulated quadrupole moment Q (Stone, IAEA, INDC(NDS)-0833, 2021).", "Spin–orbit coupling is left out, which can move the gradients at and beside In. In our tests it moved some heavy elements' by next to nothing, and Bi's in Bi₂Se₃ by over half.", "The gradient at Pd is what is left of large parts that cancel. In our repeats of gradients over 0.3 × 10²¹ V/m² that passed our other checks, our DFT code's and VASP's sizes differed by over a quarter at 3 of 36 sites of Pd and 12 of 55 of Pt.", "In our tests on five metals of lanthanides with 4f in the core, each relaxed in both codes, our DFT code's and VASP's gradients at atoms other than the lanthanide and Pt differed by up to a quarter, and small ones and their asymmetries by more.", "Any hyperfine field from the 4f moments of Ho is left out.", "The remaining notes are on the crystal's structure and ground state.", "Ho is calculated as trivalent, with its 4f electrons held in the core, so their moment and levels are left out. Its PAW file is pslibrary's, regenerated with an added f projector that was set by agreement with VASP."], "caution": "Some of these results are doubtful; see the notes after them.", "structure": {"cell": {"a": 7.675, "c": 3.642}, "sites": [["Ho", "4g", 0.1736, 0.6736, 0], ["Pd", "4h", 0.372, 0.872, 0.5], ["In", "2b", 0, 0, 0.5]], "relaxed_in": "r²SCAN", "starting_structure": "a calculated one from the Materials Project"}, "values": {"sites": {"Ho": {"Vzz_1e21_V_per_m2": null}, "Pd": {"Vzz_1e21_V_per_m2": 12.2, "asymmetry": 0.27, "isotope": "105Pd", "quadrupole_coupling_size_MHz": 195, "highest_NQR_line_MHz": 57.6}, "In": {"Vzz_1e21_V_per_m2": 9.25, "asymmetry": 0.0, "Vzz_axis": "along c", "isotope": "115In", "quadrupole_coupling_size_MHz": 173, "highest_NQR_line_MHz": 28.8}}}, "ground_state": {"method": "r²SCAN", "program": "our DFT code", "energy_above_hull_meV_per_atom": 0, "magnetic_order_without_4f_moments": "none"}, "notes_on_the_results": {"notes": ["In 10²¹ V/m², Vzz comes out as +8.23 (asymmetry 0.30) at Ho. That isn't given as a value, since the 4f electrons are frozen as a round shell, which leaves out their own gradient.", "By Löwdin's projections, In's p orbital along the axis of Vzz holds 0.71 electrons, and the two across it 0.86 each on average. These counts move charge from anions to cations, so they compare only between sites with like neighbours, and to about 0.03 electron. In our tests an imbalance of under 0.2 electron followed the gradient poorly.", "At Pd, a coarser mesh of k-points may change the gradient by up to a quarter, or by 0.04 × 10²¹ V/m² where it is small.", "The remaining notes are on the crystal's structure and ground state.", "Learned potentials relaxed some other structures of this formula and put them higher, and DFT didn't calculate them, so one may still be lower."]}, "run_times": {"this_property": ["Our DFT code, r²SCAN single point with electric field gradients, 2 runs (10 atoms): 11 s (882 k-points) and 64 s (1,944 k-points) on 16 vCPUs.", "Our DFT code, r²SCAN single point (10 atoms, 400 k-points): 50 s on 4 vCPUs (AMD EPYC).", "Together these used 23 vCPU-minutes."]}}